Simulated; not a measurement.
{"formula": "K2SrCr3H12", "space_group": "R-3m", "property": "band gap", "method": {"name": "HSE06, without phonons or spin–orbit coupling", "program": "dft", "known_error": "In our tests HSE06 closed several narrow gaps, of up to 0.3 eV, and an optical one of 0.75 eV. A zero can also be false where the real crystal has a lower symmetry."}, "notes": ["The run keeps the crystal's symmetry, so it could miss a gap that needs orbitals or charges to order.", "The remaining notes are on the crystal's structure and ground state.", "r²SCAN can give a metal moments that are too large, or that the real one lacks, and can choose the wrong order.", "r²SCAN puts the magnetic metals Cr, Fe and Co too low in energy beside many of their compounds, so this crystal's energy above the hull may be too high."], "caution": "The crystal's structure or ground state is in some doubt; see the notes after the results.", "values": {"band_gap_eV": 0.0}, "structure": {"cell": {"a": 6.741, "c": 16.586}, "sites": [["K", "6c", 0, 0, 0.3879], ["Sr", "3a", 0, 0, 0], ["Cr", "9d", 0.5, 0, 0.5], ["H", "18h", 0.1286, 0.8714, 0.1471], ["H", "18h", 0.1472, 0.8528, 0.7304]], "relaxed_in": "r²SCAN", "starting_structure": "a calculated one from the Alexandria database"}, "ground_state": {"method": "r²SCAN", "program": "dft", "energy_above_hull_meV_per_atom": 27, "band_gap_eV": 0.0, "magnetic_order": "antiferromagnetic", "kind_of_order_is_decided_in_this_method": false}, "notes_on_the_results": {"notes": ["The bands touch, cross or nearly do, so any gap is under 0.05 eV.", "The band edges aren't followed once the gap has closed, so how far the bands overlap or have crossed is unknown.", "The remaining notes are on the crystal's structure and ground state.", "The magnetic order is undecided, since the lowest states are too close to rank with confidence."]}, "run_times": {"this_property": ["HSE06 single point with band energies, 3 runs (36 atoms, 32 k-points, spin-polarised): from 45 s (bands at 2 k-points) to 69 s (bands at 14 k-points) on 16 vCPUs (AMD EPYC), summing to 3.0 min.", "PBEsol+U single point, 2 runs (36 atoms, 16 k-points, spin-polarised): 10 s each on 4 vCPUs (Intel Xeon).", "PBEsol+U search for the lowest filling of the orbitals (36 atoms, 16 k-points, spin-polarised, light settings): 15 s on 4 vCPUs (Intel Xeon).", "HSE06 single point (36 atoms, 32 k-points, spin-polarised): 48 s on 16 vCPUs (Intel Xeon).", "Together these used 63 vCPU-minutes."]}}